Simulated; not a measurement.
{"property": "capture of carriers at a defect's level", "host": "anatase TiO₂", "formula": "TiO2", "space_group": "I4_1/amd", "defect": "a vacancy of Ti", "symbol": "v_Ti", "level": "(-2/-3)", "method": "Every value is calculated by DFT, and not measured, in our plane-wave PAW DFT code. Each is under its method's name: the screened hybrid HSE06; DD-r²SCAN, which is r²SCAN with a share of 1/ε∞ = 0.166 of unscreened exact exchange; the middle-range hybrid HISS; or plain r²SCAN, whose gap is too narrow. The cell has 162 sites, on r²SCAN's lattice, with one mean-value k-point and smooth cutoffs centred on 510 eV (HSE06 and HISS) and 540 eV (DD-r²SCAN and r²SCAN). Each charge's start came from a search of many sites, shapes and spins in r²SCAN and HSE06, on an earlier build. HSE06 relaxed those starts. To find two states that a downhill path joins, one charge's structure is then given the other charge and relaxed. Each method relaxed both states at those spins, and followed each along the line through the minima, with closed shells kept unpolarised. Lower electronic states were searched for at both minima's structures, and not at the other points. The points take a looser SCF tolerance than the default, which moved a test's energy by under 0.2 meV. Where the carrier leaves its orbital on the defect, the difference of the two curves is extended as a straight line. Levels have Kumagai and Oba's correction (Phys. Rev. B 89, 195205), and count from that method's own band edges. The ions beyond the cell are added, as a second vibration that a point charge displaces, to the relaxation energies, Huang–Rhys factors, light, barriers and cross-sections. Cross-sections follow Alkauskas, Yan and Van de Walle (Phys. Rev. B 90, 075202), on each method's anharmonic curves. All take HSE06's electron–phonon coupling with the bands within 26 meV of the edge, uncorrected for the cell's charge, and a point charge's Sommerfeld factor at HSE06's harmonic mean mass. That analysis is by our own code. There is no spin–orbit coupling, dispersion term, vibrational entropy or narrowing of the gap by vibrations.", "lab_check": {"result": "This kind missed most of the marks that were set before it was compared with measurements. Only its levels passed. The figures are HSE06's, mostly for Si, Ge and GaN, and no gate oxide or silicon nitride was checked.", "levels": "Passed in HSE06 and DD-r²SCAN, and missed in the other two. 55 of 57 were found, and missed by 0.13 eV on average (10% of the gap), and by up to 0.67. DD-r²SCAN's missed by 0.13, HISS's by 0.18 and r²SCAN's by 0.28. Differences within a host missed by 0.14 eV, which is 90% of their mean size, though those over 0.2 eV had the right sign in 93% of pairs. The only three in oxides (Ga₂O₃ and ZnO) were all about 0.4 eV too shallow (34 to 71% of their depth). HSE06's gaps of GaN and AlN are 8% too narrow, and the other hybrids' 5 to 16% too wide. Oxides' gaps may be further off.", "relaxation_energies": "Missed. 20 were too large by 0.17 eV on average (53% of the measured mean), as an offset and not a factor, and the other hybrids' were larger still. In GaN about 0.07 eV of that comes from how the measured ones are defined. Changes within a host were good to 28%, and those over 0.1 eV had the right sign in 96% of pairs. Ten phonon energies were 37% too low, largely as they leave out the ions beyond the cell.", "light": "Missed. All 16 energies were too low, by 0.45 eV on average (17%; DD-r²SCAN's missed by 12% and HISS's by 11%) and by up to 1.3 in ZnO, though changes over 0.2 eV within a host all had the right sign. Ten widths in GaN were within 11% on average, but their order was unreliable.", "cross_sections": "Missed badly. 30 of 44 got a value. The 16 that release under three times their relaxation energy were off by a median factor of 10, and by up to 10⁵. The other 14 were off by a median factor of about 6,000, and by up to 10¹⁰ or more, nearly all too low, as were all 7 at attractive centres.", "barriers": "Missed. The cross-sections' own had a value for only 11, which missed by 0.02 eV on average, or as much as their size. Of the 16 classical barriers on the curves, 8 were under 0.1 eV, and the rest were 0.12 to 2.3 eV. So a high barrier or a small cross-section here doesn't show that the real capture is slow."}, "known_error": "A random sample, of 69 levels of 25 defects, was repeated in HSE06 in a cell about twice as large, at one k-point. In gaps over 2 eV the levels moved by 0.3% of the gap on average, the relaxation energies by 1.5% of their mean and the barriers by 5% of theirs. In narrower gaps those were 1.3%, 7% and 27%, the last mostly in a few cases. Cross-sections typically moved under twofold, but at worst by over 10⁵ (in Ge). By the later, fuller set of those repeats, about one in nine distances between the minima, and one in seven Huang–Rhys factors, moved by 10% or more. Searching 26 crossings in all coordinates changed their barriers by about 20% of their mean, and lowered 5 by over 0.1 eV. In a small cell, VASP's HSE06 repeated 172 sums of the two relaxation energies to 0.3% of their mean in the wider gaps, and to 0.5% in the narrower. In one more it ended in another electronic state, and was 55% higher. A barrier that rests on an extended curve is rough. Searching 61 defects again, with three times the random moves, found a lower state at 7 of their 183 stable charges (4%).", "definitions": "Q is the mass-weighted distance along the straight line from the higher charge's minimum (x = 0) to the lower's (x = 1). A charge's relaxation energy is its energy at the other's structure above its own minimum. Its phonon energy is from the cell's curvature along Q about that minimum, and its Huang–Rhys factor counts the phonons in its relaxation. A barrier on the curves is the least classical energy at which the two states meet, with the carrier at its band's edge. Tunnelling or a crossing off the line can make a real activation energy far lower, and a repulsive centre's field adds to it. Marcus's is (released − λ)²/4λ, for the mean relaxation energy λ, where the two are within twofold. A capture is inverted if it releases more than the final charge's relaxation energy. Light's energies are vertical ones, between the level and that band's edge. They're given where they lie in the gap and both charges keep the carrier on the defect, and don't show that it glows. A width is at half height, for a Gaussian. It takes one vibration along the line for all those in the cell, and so is narrower than they would give wherever soft and stiff ones both take part. A cross-section is for direct capture by many phonons alone, into one final structure, and is the coefficient over √(3kT/m), with the density-of-states mass. It leaves out capture through excited or hydrogen-like states, other vibrations, Auger capture and light, so a real one can be far larger. The carrier is taken to be in its band, though many oxides trap holes by themselves. A host's atom between the sites, with an empty site beside it, has sometimes just swung aside by about 1 Å, with its bonds whole. A small v is a vacancy.", "notes_with_values_in_HSE06_unless_they_name_another_method": ["In this host HSE06 traps a hole with no defect, about 0.51 eV from its band's edge. So a defect binds one only by as much as its level is deeper than that.", "Some of these results are doubtful; see the notes after them."], "band_gap_eV": {"HSE06": 3.68, "DD-r²SCAN": 3.97, "HISS": 4.47, "r²SCAN": 2.52}, "level_above_valence_band_eV": {"HSE06": 1.65, "DD-r²SCAN": 1.52, "HISS": 2.03, "r²SCAN": 0.69}, "distance_between_the_minima_u½Å": {"HSE06": 5.26, "DD-r²SCAN": 5.18, "HISS": 5.26, "r²SCAN": 5.11}, "longest_move_of_an_atom_Å": {"HSE06": 1.08, "DD-r²SCAN": 1.06, "HISS": 1.1, "r²SCAN": 0.99}, "part_of_each_relaxation_energy_from_ions_beyond_the_cell_eV": 0.24, "states": [{"charge": -2, "net_spin_μB": 0, "structure_in_HSE06": "One O lies between the sites, with 1 O at 1.43 Å and 1 Ti at 1.87 Å. A 6-fold site of Ti is empty, 2.57 Å from the O. A 3-fold site of O is empty, 1.13 Å from the O. The two empty sites are 1.99 Å apart.", "relaxation_is_a_rough_one_from_an_extended_curve_in": "r²SCAN", "relaxation_energy_eV": {"HSE06": 2.48, "DD-r²SCAN": 2.32, "HISS": 3.12, "r²SCAN": 1.31}, "phonon_energy_meV": {"HSE06": 85, "DD-r²SCAN": 84, "HISS": 94, "r²SCAN": 77}, "Huang_Rhys_factor": {"HSE06": 29.0, "DD-r²SCAN": 27.0, "HISS": 33.0, "r²SCAN": 16.0}}, {"charge": -3, "net_spin_μB": 1, "structure_in_HSE06": "A 6-fold site of Ti is empty.", "relaxation_is_a_rough_one_from_an_extended_curve_in": "HSE06, DD-r²SCAN, HISS and r²SCAN", "relaxation_energy_eV": {"HSE06": 4.28, "DD-r²SCAN": 4.42, "HISS": 4.95, "r²SCAN": 3.77}, "phonon_energy_meV": {"HSE06": 39, "DD-r²SCAN": 40, "HISS": 42, "r²SCAN": 36}, "Huang_Rhys_factor": {"HSE06": 100.0, "DD-r²SCAN": 110.0, "HISS": 110.0, "r²SCAN": 100.0}}], "electron_capture": {"reaction": "v_Ti(-2) + e⁻ → v_Ti(-3)", "centre": "repulsive", "energy_released_eV": {"HSE06": 2.02, "DD-r²SCAN": 2.45, "HISS": 2.44, "r²SCAN": 1.83}, "barrier_rests_on_an_extended_curve_in": "HSE06, DD-r²SCAN and r²SCAN", "Marcus's_barrier_eV": {"HSE06": 0.14, "DD-r²SCAN": 0.06, "HISS": 0.16}, "no_cross_section": "No usable electron–phonon coupling was obtained."}, "hole_capture": {"reaction": "v_Ti(-3) + h⁺ → v_Ti(-2)", "centre": "attractive", "energy_released_eV": {"HSE06": 1.65, "DD-r²SCAN": 1.52, "HISS": 2.03, "r²SCAN": 0.69}, "barrier_rests_on_an_extended_curve_in": "r²SCAN", "Marcus's_barrier_eV": {"HSE06": 0.22, "DD-r²SCAN": 0.25, "HISS": 0.25}, "no_cross_section": "No usable electron–phonon coupling was obtained."}, "agreement_between_methods": {"the_level_lies": {"in the gap's lower half": "HSE06, DD-r²SCAN, HISS and r²SCAN"}, "the_lower_barrier_on_the_curves_is": {"neither, within 0.05 eV or both too high": "HSE06", "the electron's": "DD-r²SCAN and HISS", "the hole's": "r²SCAN"}, "the_electron's_capture_is": {"not inverted": "HSE06, DD-r²SCAN, HISS and r²SCAN"}, "the_hole's_capture_is": {"not inverted": "HSE06, DD-r²SCAN, HISS and r²SCAN"}, "range_of_λ_among_the_hybrids_as_percent_of_its_mean": 19}, "atoms_in_HSE06": {"orbital_that_takes_the_carrier": "By Löwdin's projections at x = 0.44 and one k-point, which can make like atoms differ, it has 49% on O1 (mostly p) and 34% on O2 (mostly p), and 2% on the half of the atoms that is furthest from the defect.", "bonds_and_near_distances_that_change_most_Å_from_-2_to_-3": ["O2–O1 1.428 → 2.644", "Ti2–O1 2.789 → 1.981", "O4–O1 4.089 → 3.506", "O3–O1 3.052 → 3.509", "O5–O1 3.198 → 2.785", "Ti4–O2 2.155 → 1.963", "Ti3–O2 2.153 → 1.986", "Ti2–O11 1.773 → 1.902", "O2–Ti1 2.047 → 1.927"], "columns": "atom | place at x = 0, in Å from the defect's middle | move to x = 1, in Å | moments at x = 0 and 1, in μB | Bader charges likewise", "nearest_atoms": ["O1 | 0.35 0.62 -0.90 | -0.52 -0.94 -0.08 | 0.00 0.83 | -0.57 -0.73", "O2 | 1.43 1.46 -1.30 | 0.24 0.08 -0.06 | 0.00 0.04 | -0.74 -1.23", "Ti1 | 1.86 -0.47 -0.77 | -0.05 0.16 -0.08 | 0.00 -0.01 | 2.34 2.41", "O3 | -0.17 1.67 1.93 | -0.01 0.01 -0.01 | 0.00 0.00 | -1.05 -1.06", "O4 | -0.20 -2.31 1.90 | 0.02 0.01 0.01 | 0.00 0.00 | -1.06 -1.06", "O5 | -2.16 -0.27 0.88 | -0.03 -0.03 0.07 | 0.00 0.00 | -1.06 -1.05", "O6 | 1.89 -0.52 1.02 | -0.05 0.21 -0.07 | 0.00 0.00 | -1.06 -1.05", "Ti2 | -2.29 -0.28 -0.91 | 0.14 -0.03 0.07 | 0.00 0.00 | 2.37 2.41", "O7 | -0.18 -0.31 3.75 | 0.01 0.00 0.00 | 0.00 0.00 | -1.10 -1.10", "O8 | -1.96 -2.15 -1.35 | -0.06 -0.03 -0.01 | 0.00 0.04 | -1.25 -1.23", "O9 | -2.17 1.59 -1.38 | 0.14 -0.04 0.02 | 0.00 0.04 | -1.23 -1.23", "O10 | 1.65 -2.22 -1.35 | 0.03 0.04 0.00 | 0.00 0.04 | -1.25 -1.23", "Ti3 | 1.72 1.51 -3.43 | -0.01 0.03 0.09 | 0.00 0.00 | 2.43 2.44", "Ti4 | 1.66 3.57 -0.92 | 0.04 -0.11 -0.03 | 0.00 0.00 | 2.42 2.44", "O11 | -4.04 -0.35 -0.64 | 0.01 0.04 0.04 | 0.00 0.00 | -1.18 -1.23"]}, "curves_in_HSE06": {"columns": "x | Q in u½Å | the cell's energy in eV above its own minimum, of v_Ti(-2) | of v_Ti(-3). Brackets mark a point that the curve leaves out, as one charge's electrons are changing their state there or before it, and a dash one that wasn't obtained.", "points": ["-0.27 | -1.42 | 2.654 | (5.064)", "-0.21 | -1.11 | 1.444 | (3.853)", "-0.15 | -0.79 | 0.633 | (3.041)", "-0.10 | -0.50 | 0.233 | (2.642)", "0.00 | 0.00 | 0.000 | (2.410)", "0.11 | 0.58 | 0.211 | (2.622)", "0.22 | 1.17 | 0.683 | 2.283", "0.33 | 1.75 | 1.231 | 1.654", "0.44 | 2.34 | 1.728 | 1.179", "0.56 | 2.92 | 2.082 | 0.808", "0.67 | 3.51 | 2.242 | 0.495", "0.78 | 4.09 | 2.257 | 0.238", "0.89 | 4.68 | 2.233 | 0.063", "1.00 | 5.26 | 2.239 | 0.000", "1.17 | 6.14 | 2.395 | 0.156", "1.33 | 6.98 | 2.763 | 0.591", "1.51 | 7.95 | (3.413) | 1.344", "1.75 | 9.21 | – | 2.519"]}, "host_crystal": {"primitive_cell_Å": ["-3.7775 0.0000 0.0000", "0.0000 -3.7775 0.0000", "1.8888 1.8888 4.7904"], "supercell_matrix": [[2, -1, 2], [1, -2, -2], [4, 1, 1]], "nearest_image_Å": 12.8, "means_over_directions_in_r²SCAN": {"optical_permittivity": 6.02, "static_permittivity": 47.8, "mean_longitudinal_optical_phonon_meV": 100}, "masses_of_one_band_and_valley_in_HSE06": {"electron": {"density_of_states": 0.86, "harmonic_mean": 0.61}, "hole": {"density_of_states": 1.5, "harmonic_mean": 1.4}}}, "notes_on_the_results": {"notes_with_values_in_HSE06_unless_they_name_another_method": ["This v_Ti(-2) lies 0.59 eV above the lowest that was found at that charge, and so is metastable. The level between the two charges' lowest states is at 2.24 eV from the valence band's edge.", "v_Ti(-2) is never the lowest charge (a negative U), by at least 0.37 eV: 0 and -4 are equal at 1.88 eV from the valence band's edge.", "At the other charge's structure v_Ti(-2) has a lower electronic state than the one whose values are given: by 0.82 eV in HSE06 (net spin 2 μB), 0.96 eV in DD-r²SCAN (net spin 2 μB) and 1.23 eV in HISS (net spin 0 μB).", "v_Ti(-3) is never the lowest charge (a negative U), by at least 0.73 eV: 0 and -4 are equal at 1.88 eV from the valence band's edge.", "In HSE06, DD-r²SCAN and HISS an atom moves by over 0.6 Å, so one straight vibration describes the change only roughly.", "In HISS the carrier changes its orbital on the defect between the minima. The curves keep to one orbital, so barriers beyond that change are less sure.", "In r²SCAN a curve has a hump between the minima, so the straight line is a poor path, and its barriers, phonon energies and cross-sections may be far off."]}, "run_times": ["HSE06 relaxation and search for lower electronic states in our DFT code, 4 runs (161 atoms): 26 to 47 s each on one H100.", "HSE06 in our DFT code: both charges' relaxations, the points of both curves, and the searches for lower electronic states (161 atoms): 328 s on one H100.", "HSE06 relaxation of the perfect supercell, and band edges in the primitive cell, in our DFT code (162 atoms): 15 s on one H100.", "DD-r²SCAN in our DFT code: both charges' relaxations, the points of both curves, and the searches for lower electronic states (161 atoms): 396 s on one H100.", "DD-r²SCAN relaxation of the perfect supercell, and band edges in the primitive cell, in our DFT code (162 atoms): 18 s on one H100.", "HISS in our DFT code: both charges' relaxations, the points of both curves, and the searches for lower electronic states (161 atoms): 585 s on one H100.", "HISS relaxation of the perfect supercell, and band edges in the primitive cell, in our DFT code (162 atoms): 43 s on one H100.", "r²SCAN in our DFT code: both charges' relaxations, the points of both curves, and the searches for lower electronic states (161 atoms): 1,509 s on 32 vCPUs (Intel Xeon).", "r²SCAN relaxation of the perfect supercell, and band edges in the primitive cell, in our DFT code (162 atoms): 27 s on 32 vCPUs (AMD EPYC 9755)."]}